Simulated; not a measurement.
{"formula": "CuPSe", "space_group": "Pnma", "property": "Seebeck coefficient against doping and temperature", "of": {"carriers": "holes"}, "method": {"name": "Boltzmann equation at a constant relaxation time, on r²SCAN's bands with spin–orbit coupling", "program": "The DFT code and BoltzTraP2 26.3.1", "known_error": "In our tests on six undoped semimetals at 300 K, it had the wrong sign in four, and missed the measured coefficients by 9 to 177 μV/K. In later tests with the DFT code on ScAs and WSi₂, whose bands overlap by over 1 eV, it had the right signs, and missed their small coefficients by up to 7 μV/K. Our only test on a doped crystal whose bands overlap by over 0.1 eV in r²SCAN was Cu₃SbSe₄, which is really a semiconductor, and there it missed measured coefficients by up to 340 μV/K. Our checks add no k-points between the lines that a note describes, so a value can occasionally be off by several times what they show, above all where many bands cross near an edge, as in a supercell."}, "notes": ["Each mass is that of one parabolic band with as many holes and the same conductivity or Seebeck coefficient. Those are of the holes alone, and count the undoped crystal's own among them.", "The values without an axis are for grains of all orientations side by side.", "While one sign of carrier conducts, the coefficient depends on how the relaxation time changes with energy, and not on its length. The second set of values has scattering in proportion to the density of states, which in doped crystals missed measurements by more, nearly always falling short, and sometimes had the wrong sign. Among undoped semimetals it had the measured sign in CoSi, NbP, NbAs, TaAs and ScAs, but on r²SCAN's bands not in Fe₂VAl.", "Doping only moves the Fermi level in the static crystal's bands, which is crude at 10²¹ per cm³. Phonon drag and polarons are left out, and whether the crystal can be so doped or so heated isn't calculated.", "The remaining notes are on the crystal's structure and ground state.", "r²SCAN puts Cu's and Ag's filled d levels too high, so such a compound's gap is typically 0.6 to 1.1 eV too narrow, and can close."], "caution": "Some of these results are doubtful; see the notes after them.", "structure": {"cell": {"a": 11.521, "b": 3.723, "c": 5.409}, "sites": [["Cu", "4c", 0.1551, 0.25, 0.1083], ["P", "4c", 0.0109, 0.25, 0.3727], ["Se", "4c", 0.336, 0.25, 0.3279]], "relaxed_in": "r²SCAN", "starting_structure": "a guess, made by putting other elements into another crystal's structure, and relaxing or resizing it with learned potentials"}, "values": {"net_doping_per_cm3": [1e+18, 1e+19, 1e+20, 1e+21], "seebeck_coefficient_microvolt_per_K": {"300 K": [-20, -20, -16, 23], "600 K": [-21, -20, -16, 28], "900 K": [-19, -19, -15, 28]}, "seebeck_coefficient_with_scattering_by_density_of_states_microvolt_per_K": {"300 K": [-14, -14, -14, 2], "600 K": [-38, -37, -34, 4], "900 K": [-64, -63, -59, -14]}, "seebeck_coefficient_by_axis_microvolt_per_K": {"a": {"300 K": [4, 5, 9, 37], "600 K": [46, 46, 48, 64], "900 K": [84, 84, 85, 89]}, "b": {"300 K": [-38, -38, -34, 8], "600 K": [-60, -59, -56, -8], "900 K": [-71, -71, -68, -26]}, "c": {"300 K": [11, 11, 13, 36], "600 K": [52, 52, 53, 61], "900 K": [86, 86, 86, 83]}}, "conductivity_over_relaxation_time_1e18_per_ohm_m_s": {"300 K": [46, 45, 44, 49], "600 K": [52, 51, 51, 53], "900 K": [59, 59, 59, 60]}, "conductivity_over_relaxation_time_by_axis_1e18_per_ohm_m_s": {"a": {"300 K": [26, 26, 26, 39], "600 K": [28, 28, 29, 41], "900 K": [31, 31, 32, 44]}, "b": {"300 K": [84, 84, 80, 69], "600 K": [99, 99, 95, 78], "900 K": [120, 120, 110, 94]}, "c": {"300 K": [26, 26, 26, 38], "600 K": [27, 27, 28, 40], "900 K": [29, 29, 30, 42]}}, "undoped_seebeck_coefficient_microvolt_per_K": {"300 K": -20, "600 K": -21, "900 K": -19}, "undoped_seebeck_coefficient_with_scattering_by_density_of_states_microvolt_per_K": {"300 K": -14, "600 K": -38, "900 K": -64}, "undoped_seebeck_coefficient_by_axis_microvolt_per_K": {"a": {"300 K": 4, "600 K": 46, "900 K": 84}, "b": {"300 K": -38, "600 K": -60, "900 K": -71}, "c": {"300 K": 11, "600 K": 52, "900 K": 86}}, "undoped_conductivity_over_relaxation_time_1e18_per_ohm_m_s": {"300 K": 46, "600 K": 52, "900 K": 59}, "undoped_conductivity_over_relaxation_time_by_axis_1e18_per_ohm_m_s": {"a": {"300 K": 26, "600 K": 28, "900 K": 31}, "b": {"300 K": 84, "600 K": 99, "900 K": 120}, "c": {"300 K": 26, "600 K": 27, "900 K": 29}}, "undoped_carriers_of_each_sign_per_cm3": {"300 K": 2.8e+20, "600 K": 4.1e+20, "900 K": 5.6e+20}, "fermi_level_below_the_valence_band_top_eV": {"300 K": [0.15, 0.15, 0.16, 0.26], "600 K": [0.15, 0.15, 0.16, 0.25], "900 K": [0.15, 0.15, 0.16, 0.25]}, "conductivity_mass_in_electron_masses": {"300 K": [0.33, 0.33, 0.35, 0.61], "600 K": [0.45, 0.45, 0.47, 0.67], "900 K": [0.57, 0.58, 0.59, 0.73]}, "seebeck_mass_in_electron_masses": {"300 K": [0.76, 0.76, 0.81, 1.2], "600 K": [0.98, 0.98, 1.0, 1.3], "900 K": [1.2, 1.2, 1.2, 1.4]}, "highest_power_factor_over_relaxation_time_1e10_W_per_m_K2_s": {"300 K": 2.6, "600 K": 4.2, "900 K": 4.6}, "doping_at_that_power_factor_per_cm3": {"300 K": 1e+21, "600 K": 1e+21, "900 K": 1e+21}, "seebeck_coefficient_at_that_power_factor_microvolt_per_K": {"300 K": 23, "600 K": 28, "900 K": 28}, "overlap_of_these_bands_eV": 0.26}, "ground_state": {"method": "r²SCAN", "program": "dft", "energy_above_hull_meV_per_atom": 6, "magnetic_order": "none"}, "notes_on_the_results": {"notes": ["The undoped crystal's own electrons and holes change the coefficient by 10 μV/K or more up to 10²¹ per cm³ at 300 K, up to 10²¹ at 600 K and up to 10²¹ at 900 K, and the second set's often at heavier doping and lower temperature too. Those values, of which some even have their sign reversed, hang on the overlap, and on giving electrons and holes the same relaxation time. r²SCAN can close a real gap.", "The bands have an overlap of 0.26 eV, against an overlap of 0.26 eV without spin–orbit coupling. A narrow gap or an overlap can change much with the method, and these results with it.", "Within 0.3 eV of their top, the valence bands have maxima at a point near k = (0.03, 0.07, 0.1) (4 valleys), at a point near k = (0, 0.06, 0) (2 valleys, 0.15 eV lower) and at a point near k = (0, 0.05, 0) (2 valleys, 0.20 eV lower). Here k is in the reciprocal axes of the conventional cell. Valleys with a barrier of under 15 meV between them count as one. Where two bands cross, the interpolation can make the crossing look like a valley.", "The sums count the calculated bands' states within 1.2 eV of the band edges, with BoltzTraP2's limit on the Fermi function's argument (fd._FD_XMAX) set to 60. For the second set, our script finds the mean squared velocity at each energy in bins of 0.005 meV, on up to eight randomly shifted k-meshes.", "BoltzTraP2 interpolated the bands from 1,499 k-points that symmetry leaves distinct, and misses further points near the edges by about 2 meV. The crystal's lattice planes lie up to 11.5 Å apart, so each k-point near a band edge was put on a line of 12 across the zone, at right angles to those planes. As a check, the sums were repeated with lines of half as many, and with a Fourier series that is smoother from one line to the next, and on a coarser mesh of the interpolated bands, each time with other random shifts. That changes the given tables of Seebeck coefficients and conductivities by 2% or less, with a coefficient's size taken as at least 86 μV/K and at most 500.", "If the real crystal has a gap, even HSE06 may leave it too narrow or closed, since the structure was relaxed without one, which can move the bonds that set it.", "The undoped values hang on the overlap, and the coefficient above all on the assumption that electrons and holes have the same relaxation time.", "The highest power factor is sought among the dopings of 10¹⁷ to 10²¹ per cm³ that give the coefficient the carriers' own sign, and leave the Fermi level within 0.5 eV of the overlap. At 300, 600 and 900 K it is still rising at one of those limits. At 300, 600 and 900 K its coefficient is under 100 μV/K in size, so the carriers' own conduction of heat would leave a poor thermoelectric."]}, "run_times": {"this_property": ["r²SCAN+SOC single point with band energies, 10 runs (12 atoms, 240 k-points): from 42 s (bands at 42 k-points) to 6.2 min (bands at 206 k-points) on 16 vCPUs, summing to 19 min.", "BoltzTraP2, band interpolation and Boltzmann transport, 4 runs (12 atoms, 11 bands): from 40 s to 85 s (both of those: 1,499 irreducible k-points) on 4 vCPUs (Intel Xeon), summing to 4.1 min.", "BoltzTraP2, band interpolation and search for valleys (12 atoms, 11 bands, 680 irreducible k-points): 17 s on 4 vCPUs (AMD EPYC).", "Together these used 5.4 vCPU-hours."]}}